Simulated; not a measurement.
{"formula": "Nb6Mo5Ir", "space_group": "Immm", "property": "Bader charges", "method": {"name": "r²SCAN, with Bader's analysis of the density", "program": "our DFT code", "known_error": "In our tests on over 100 crystals, our DFT code's and VASP's mean charges of an element differed by 0.01 e in the median, and by about 0.3 e at most, in perchlorates, where our DFT code's match a calculation with all the electrons."}, "notes": ["Sites are numbered by element in the order of the structure's list, and are given only where an element's atoms differ by 0.05 e or more.", "A Bader charge is not an oxidation state: in a salt it's usually smaller, and in an alloy it also counts how the atoms share the space.", "Our own script averages the atoms' charges, and gives any maximum of the density on a bond between two like atoms of a non-metal or metalloid to those atoms.", "Electrons between the atoms, as in an electride, count as an atom's unless the density has a maximum there.", "The values leave out spin–orbit coupling."], "structure": {"cell": {"a": 4.54, "b": 6.418, "c": 13.639}, "sites": [["Nb", "4g", 0, 0.247, 0], ["Nb", "8l", 0, 0.2514, 0.3326], ["Mo", "2b", 0, 0.5, 0.5], ["Mo", "4i", 0, 0, 0.1669], ["Mo", "4j", 0.5, 0, 0.3359], ["Ir", "2c", 0.5, 0.5, 0]], "relaxed_in": "r²SCAN", "starting_structure": "a calculated one from the Alexandria database"}, "values": {"mean_charges_e": {"Nb": 0.75, "Mo": -0.53, "Ir": -1.86}, "charges_of_unlike_sites_e": {"Nb1": 0.81, "Nb2": 0.72, "Mo1": -0.51, "Mo2": -0.57, "Mo3": -0.49}, "mean_basin_volumes_Å3": {"Nb": 14.5, "Mo": 17.9, "Ir": 22.1}}, "ground_state": {"method": "r²SCAN", "program": "our DFT code", "energy_above_hull_meV_per_atom": 0, "magnetic_order": "none"}, "run_times": {"this_property": ["Our DFT code, r²SCAN single point with Bader charges (12 atoms, 480 k-points): 19 s on 16 vCPUs (AMD EPYC)."]}}